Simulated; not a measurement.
{"formula": "CaMnSi", "space_group": "P4/nmm", "property": "magnetocrystalline anisotropy and orbital moments", "method": {"name": "r²SCAN with spin–orbit coupling, in the projected form, by second variation", "program": "dft", "known_error": "On insulators with first-row d³ or high-spin d⁵ ions in our tests, it missed the measured anisotropy by up to 0.35 meV per magnetic atom. On eight of those in the DFT code, second variation missed by up to 0.13 meV, which was half of that crystal's measured value, and gave the wrong sign for one with a tiny anisotropy. r²SCAN has no unique form for spins that can tilt. On 60 random magnets with small cells, in the DFT code but with older PAW data and coarser k-meshes, the spin–orbit part in its multicollinear form, which we trust less, differed from the projected form's by a median of 21%, and had the other sign for 6. In the projected form, second variation came within 10% of self-consistent runs for 56 of the 58 of those that had both."}, "notes": ["These values belong to the calculated collinear order, which may well not be the real one, and another order would have others.", "In the calculated order, spins are opposed in all of the Mn–Mn pairs at 2.96 Å and in none at 4.18 Å. The real crystal's pattern can be another.", "The anisotropy is for 0 K, and includes the dipolar energy. We haven't tested the orbital moments against measurements.", "The remaining notes are on the crystal's structure and ground state.", "r²SCAN+rVV10 can choose the wrong magnetic order, or give one to a crystal that really has none."], "caution": "Some of these results are doubtful; see the notes after them.", "values": {"anisotropy_constant_MJ_per_m3": 0.29, "anisotropy_energy_meV_per_magnetic_atom": 0.11, "easy_axis": "c", "direction_is_clear_of_the_known_error": false, "orbital_moments_μB": {"spins along c": {"Mn": 0.009}, "spins along a": {"Mn": 0.01}}}, "structure": {"origin_choice": 2, "cell": {"a": 4.182, "c": 7.035}, "sites": [["Ca", "2c", 0.25, 0.25, 0.3331], ["Mn", "2a", 0.75, 0.25, 0], ["Si", "2c", 0.25, 0.25, 0.7903]], "relaxed_in": "r²SCAN+rVV10", "starting_structure": "a guess, made by putting other elements into a known structure and scaling its cell"}, "measured": ["The measured direction of the moments is along c, by neutron diffraction (Welter et al., Solid State Communications, 1996).", "A measured direction is that of the real order, which may not be the calculated one, and can change with temperature."], "ground_state": {"method": "r²SCAN+rVV10", "program": "dft", "energy_above_hull_meV_per_atom": 0, "magnetic_order": "antiferromagnetic"}, "notes_on_the_results": {"notes": ["Spin–orbit coupling is added to the collinear state by second variation. In r²SCAN the spin moments within atomic spheres are Mn ±3.73 μB.", "The easy axis comes out as c. Spins at right angles to it, along a, cost 0.110 meV per magnetic atom more, so K = 0.287 MJ/m³, to within about 0.003 from the k-points and their smearing. In our tests on insulators semilocal functionals have missed by as much as this K, so which direction is easiest is in some doubt.", "In meV per magnetic atom, the energy along a less that along c is made of +0.049 from spin–orbit coupling in second variation and +0.061 from the dipolar fields between the atoms (without a sample's shape). Half the change in each element's spin–orbit energy is Ca +0.004, Mn +0.041, Si +0.003. That splits what two elements cause together equally between them, and would add up to the first part if second order were exact.", "Orbital moments are means over a site's atoms, projected on orthogonalised (Löwdin) atomic orbitals, in second variation, and positive where parallel to the atom's spin.", "The dipolar part is summed over the spin density of the run without spin–orbit coupling. It leaves out each atom's field on itself, taking an atom to be all the points that lie nearest to it. With touching spheres as the atoms, it would be +0.063 meV per magnetic atom, in place of +0.061.", "In its projected form, r²SCAN sees the spin density only along the direction that is being tested, so a tilt of the spins away from that direction has no exchange field.", "The finest k-mesh has 1,944 points, with a smearing of 0.1 eV. The directions are compared by their free energies at that smearing. The PAW data and the cutoff, of 528 eV, are the defaults of the DFT code.", "The remaining notes are on the crystal's structure and ground state.", "The crystal's strongest bonds, judged by their lengths, formed layers before its relaxation, and now form a three-dimensional network.", "Calculated moments can open a gap as narrow as this crystal's in one that is really a metal, as r²SCAN's do in TaSe₂, though a real gap may also be wider."]}, "run_times": {"this_property": ["r²SCAN single point (12 atoms, 243 k-points, spin-polarised): 16 s on 4 vCPUs (Intel Xeon).", "NumPy and SciPy, dipolar sum over the spin density: 4 s on 4 vCPUs (Intel Xeon).", "r²SCAN single point with force-theorem magnetic anisotropy, continued from the converged state (12 atoms, 243 k-points, 1,944-point k-mesh for the non-self-consistent bands, spin-polarised): 3.8 min on 4 vCPUs (Intel Xeon).", "Together these used 17 vCPU-minutes."]}}